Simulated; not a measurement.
{"formula": "Y2CoMnO6", "space_group": "P2_1/c", "property": "a calculation that gave no result", "of": {"calculation": "magnetocrystalline anisotropy", "settings": {"functional": "r2SCAN", "self-consistent": false}}, "method": {"name": "magnetocrystalline anisotropy, for the crystal as relaxed in r²SCAN+U (U = 2.3 eV on Co and 1.7 eV on Mn)", "program": "dft"}, "notes": ["The remaining notes are on the crystal's structure and ground state.", "In our tests on oxides, the gap in r²SCAN with a U missed measured ones by 0.5 eV on average, and was about as often too wide as too narrow.", "r²SCAN+U can choose the wrong magnetic order, or give one to a crystal that really has none."], "structure": {"cell": {"a": 5.243, "b": 5.577, "c": 9.138, "beta": 124.7}, "sites": [["Y", "4e", 0.2293, 0.0717, 0.749], ["Co", "2a", 0, 0, 0], ["Mn", "2d", 0.5, 0, 0.5], ["O", "4e", 0.1517, 0.1861, 0.4482], ["O", "4e", 0.2614, 0.7096, 0.4416], ["O", "4e", 0.368, 0.0378, 0.2592]], "relaxed_in": "r²SCAN+U (U = 2.3 eV on Co and 1.7 eV on Mn)", "starting_structure": "a calculated one from the Materials Project"}, "ground_state": {"method": "r²SCAN+U", "program": "dft", "energy_above_hull_meV_per_atom": 0, "magnetic_order": "ferromagnetic"}, "notes_on_the_results": {"notes": ["The anisotropy is not settled, since the spins' response to spin–orbit coupling comes out unstable. An unstable response may be the method's fault, or the calculated collinear order may be no minimum."]}, "run_times": {"this_calculation": ["r²SCAN single point with force-theorem magnetic anisotropy, stopped by an error, 3 runs (20 atoms, 54 k-points, spin-polarised): 24 s to 2.4 min each on 16 vCPUs, summing to 4.5 min."]}}